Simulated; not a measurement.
{"formula": "BaPdTe", "space_group": "I4_1md", "property": "point defect", "of": {"defect": "O on Te's site"}, "method": {"name": "r²SCAN+rVV10 supercell at one k-point, searched from several starting structures in PBEsol, corrected for its size, and set against HSE06's band edges", "program": "VASP 6.6.1, with our DFT code for the band edges and the permittivity, and pydefect 0.10.1 for the correction"}, "notes": ["Charges from +2 to −2 were calculated, in a supercell of 54 atoms whose images lie 12.8 Å apart. There, at one mean-value k-point, away from Γ, VASP relaxed 18 defect structures with PBEsol, and then, with r²SCAN+rVV10, the best at each charge that the defect held. A relaxation stops, often at its first step in the second functional, once it is predicted to gain under 4 meV more in the first or 8 meV in the second, and that gain is counted. One that runs out of steps may have up to 50 meV left. The size correction (after Kumagai and Oba) uses a static permittivity of 16.5 to 17.1 by axis.", "The remaining notes are on the crystal's structure and ground state.", "Without spin–orbit coupling, a narrow gap in r²SCAN+rVV10 of a compound of Sb, Te, Hg or Tl can be too wide as well as too narrow."], "caution": "Some of these results are doubtful; see the notes after them.", "structure": {"cell": {"a": 4.625, "c": 16.292}, "sites": [["Ba", "4a", 0, 0, 0], ["Pd", "4a", 0, 0, 0.4178], ["Te", "4a", 0, 0, 0.584]], "relaxed_in": "r²SCAN+rVV10", "starting_structure": "a calculated one from the Alexandria database"}, "values": {"host_band_gap_eV": 1.07, "stable_charges": [0], "transition_levels": [], "formation_energy_with_fermi_level_at_valence_band_top_eV": {"+1": 3.74, "0": 2.9, "-1": 4.0, "-2": 5.42}, "formation_energy_with_fermi_level_in_mid_gap_eV": 2.9, "growth_for_these_energies": {"favours_the_defect": "most", "chemical_potentials_from_elements_at_0_K_eV": {"O": -3.76, "Te": -2.14}, "in_equilibrium_with": ["the phases into which the crystal would decompose, in its place", "solid BaTe from the Materials Project", "solid Ba₂OTe from the Materials Project"]}}, "ground_state": {"method": "r²SCAN+rVV10", "program": "our DFT code", "energy_above_hull_meV_per_atom": 60, "magnetic_order": "none"}, "notes_on_the_results": {"notes": ["Aligned by the mean electrostatic potential, HSE06's valence-band top lies 0.31 eV below r²SCAN+rVV10's, and its conduction-band bottom 0.18 eV above r²SCAN+rVV10's, whose gap is 0.59 eV with the supercell's settings. These values leave out spin–orbit coupling, which hardly changes the ground state's gap. Unless it is said below, a deep level stays put while those edges move, so its depth changes by that edge's shift.", "The defect is neutral at every Fermi level, with no level in the gap. No negative state was found to be stable in the gap (though the crossing (0/−1) lies only 0.02 eV inside the conduction band).", "At a charge of 0, it has 3 Ba at 2.52 Å, where Te had 3 Pd at 2.69 Å (of which 3 Pd are now 3.23 to 3.34 Å away), and lies 1.3 Å off the site.", "At a charge of −2 it or the atoms near it can rearrange, but the best such structure that was found misses being stable by 0.37 eV where it comes nearest: it has 1 Pd at 2.22 Å and 3 Ba at 2.50 to 2.58 Å, where Te had 3 Pd at 2.69 Å (of which 2 Pd are now 3.61 to 3.73 Å away), and lies 1.5 Å off the site, and one Ba atom has moved 0.9 Å towards the defect's site.", "These energies put the crystal 60 meV per atom above its competing phases of other formulas, so it is taken as level with them, which narrows the chemical potentials' range or fixes them.", "With the Fermi level at the valence-band top, the formation energy is 4.08 eV at a charge of +2. By these runs that charge is never stable, and in a larger cell the defect may not keep it.", "O₂ is taken as no richer than at 1000 K and 1 bar, and all else is at 0 K. No growth is in equilibrium with so unstable a crystal. Its own atoms' chemical potentials are on average 0.06 eV higher than those that are used, and one element's may be many times that, which would shift the formation energies, but not the levels.", "At a charge of −1, where it isn't stable, the last carriers may be the band's own, which only so small a cell holds near the defect. An electron that might trap itself beside it wasn't sought. Only the nearest neighbours are listed, so longer bonds may be left out.", "The remaining notes are on the crystal's structure and ground state.", "Another structure of this formula, one from Alexandria in space group P6_3/mmc, lies 11 meV per atom below the crystal."], "on_the_method": {"known_error": "This sort of defect wasn't checked systematically, but donors' levels deeper than 0.1 eV were 0.4 eV from measured ones on average, and anion vacancies' 0.6 eV; formation energies were 0.5 eV off for Schottky and Frenkel pairs, nearly all in halides, and a like calculation of neutral oxygen vacancies was 0.8 eV off."}}, "run_times": {"this_property": ["Our DFT code, r²SCAN single point, 2 runs (6 atoms): 8 s (75 k-points) and 12 s (243 k-points) on 4 vCPUs (AMD EPYC).", "Our DFT code, r²SCAN single point with band energies, 3 runs (6 atoms, 147 k-points): from 10 s (bands at 9 k-points) to 23 s (bands at 87 k-points) on 4 vCPUs, summing to 43 s.", "Our DFT code, HSE06 single point with band energies (6 atoms, 147 k-points, bands at 5 k-points): 2.5 min on 16 vCPUs (AMD EPYC).", "Our DFT code, HSE06 single point (6 atoms, 147 k-points): 64 s on 16 vCPUs (Intel Xeon).", "Our DFT code, r²SCAN DFPT Γ-point phonons, permittivity and Born charges with their ground state (6 atoms, 243 k-points, further k-points of its own for the field's response): 82 s on 16 vCPUs (AMD EPYC).", "pydefect, finite-size charge corrections, 18 runs: 1 to 2 s each on 4 vCPUs, summing to 34 s.", "Its runs, timed or not, include those on the perfect crystal, and any on an element, but not those behind its hull of competing phases."]}}